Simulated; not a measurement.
{"formula": "TiCoRhAl", "space_group": "F-43m", "property": "plasma frequency and Fermi velocity", "method": {"name": "r²SCAN", "program": "The DFT code and BoltzTraP2 26.3.1", "known_error": "In our tests on 28 metals, its plasma frequencies missed the measured ones by 13% in the median and were mostly too high, most of all in the magnets Fe and FeSn, at 1.7 and 2.6 times the measured."}, "notes": ["BoltzTraP2 interpolated the bands from 189 irreducible k-points. The sums over the Fermi surface are at 300 K, without spin–orbit coupling, averaged over magnetic domains. The plasma frequency is Drude's, unscreened. All electrons are taken to have one mean free path λ, which isn't calculated. Correlations that make electrons heavier are left out.", "These are the figures of the magnetic order that is given, and can change much with that order.", "The remaining notes are on the crystal's structure and ground state.", "r²SCAN can give a metal moments that are too large, or that the real one lacks, and can choose the wrong order."], "values": {"plasma_frequency_eV": 3.17, "rms_fermi_velocity_1e5_m_per_s": 3.98, "resistivity_times_mean_free_path_1e-16_ohm_m2": 20.0}, "structure": {"cell": {"a": 5.971}, "sites": [["Ti", "4a", 0, 0, 0], ["Co", "4c", 0.25, 0.25, 0.25], ["Rh", "4d", 0.75, 0.75, 0.75], ["Al", "4b", 0.5, 0.5, 0.5]], "relaxed_in": "r²SCAN", "starting_structure": "a calculated one from the Open Quantum Materials Database"}, "ground_state": {"method": "r²SCAN", "program": "dft", "energy_above_hull_meV_per_atom": 0, "magnetic_order": "antiferromagnetic"}, "notes_on_the_results": {"notes": ["On their own k-mesh, these sums have 0.32 states per eV and atom at the Fermi level."]}, "run_times": {"this_property": ["r²SCAN single point with band energies, 3 runs (8 atoms, 810 k-points, spin-polarised): from 19 s (bands at 75 k-points) to 32 s (bands at 320 k-points) on 16 vCPUs (AMD EPYC), summing to 77 s.", "BoltzTraP2, band interpolation and Boltzmann transport, 2 runs (8 atoms, 6 bands): 4 s (75 irreducible k-points) and 4 s (189 irreducible k-points) on 4 vCPUs (AMD EPYC).", "Together these used 21 vCPU-minutes."]}}